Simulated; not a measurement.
{"material": "amorphous Zn₅₅Sn₃₃W₁₂ oxide", "family": "amorphous oxide semiconductors", "design": {"base": "Zn", "second": "Sn", "second_percent": 33, "third": "W", "third_percent": 12, "fourth": null, "fourth_percent": 0}, "nominal_atomic_percent": {"O": 61.09, "Sn": 12.84, "W": 4.67, "Zn": 21.4}, "method": "One cell of this glass, which learned potentials quenched from the melt and DFT then relaxed. One cell's values scatter about the glass's. Springs kept the hot anions from pairing. So fast a quench leaves more disorder than a real glass has, and the composition may really crystallise or unmix. VASP then calculated the cells in r²SCAN+rVV10 at one k-point, without spin. A cell counts as relaxed if no force is over 0.15 eV/Å. A learned potential proposes how the ions follow a strain or a field, and directions in which it slides are pinned. That can leave one cell's modulus a fifth too high. The moduli are Voigt's averages, an upper bound. Neighbours are counted within 1.32 times the cation's usual distance to its three nearest anions, and their means are over the cations. The mean bond length averages each kind of bond's median. The formation energy is from the elements' crystals and molecules, whose runs had their own cutoff and k-meshes, with no correction. The electrons' responses are plain r²SCAN's. The spectrum is of independent electrons on a finer mesh, with the empty bands raised by HSE06's shift. Tauc's line is fitted where α is 30,000 to 200,000 per cm, and no gap is given where it ends well below the cells' lowest transitions. The index is at 633 nm, from ε∞ in a finite field, with that spectrum's dispersion.", "check_against_measurements": {"summary": "Against measurements on dense films and bulk glasses of oxides and oxynitrides, this method's mean error, and its root-mean-square error in a change, were: density 1% low and 5% (45 cases); Young's modulus 18% low and 21% (29 cases); index 1% high and 3% (34 cases); dielectric constant κ 3% low and 37% (76 cases); Tauc gap 13% low and 23% (31 cases, and 1 with no value). Over amorphous materials of all sorts, they were 1% high and 2% for 50 bond lengths, and 1% high and 13% for 53 coordination numbers. No formation energy or thermal conductivity was compared.", "properties": {"density": {"bar": "met", "least_change_taken_as_resolved": "12%"}, "Young's modulus": {"bar": "missed, with an error in a change of 21% (23% among films), against a bar of 11% and 64% for predicting no change", "least_change_taken_as_resolved": "26%"}, "refractive index": {"bar": "missed, with an error in a change of 4.1% among films, against a bar of 3.5% and 19% for predicting no change", "least_change_taken_as_resolved": "7%"}, "dielectric constant κ": {"bar": "missed, with an error in a change of 37% (45% among films), against a bar of 15% and 90% for predicting no change", "least_change_taken_as_resolved": "57%"}, "mean bond length": {"bar": "missed, with an error in a change of 2.7% among films, against a bar of 2% and 22% for predicting no change", "least_change_taken_as_resolved": "4%"}, "mean coordination number": {"bar": "missed, with an error in a change of 13% (15% among films), against a bar of 10% and 69% for predicting no change", "least_change_taken_as_resolved": "17%"}}}, "atoms_in_the_cell": {"O": 63, "Sn": 13, "W": 5, "Zn": 22}, "density_g_per_cm3": 6.042, "youngs_modulus_gpa": 90.134, "mean_coordination": 4.825, "mean_bond_length_angstrom": 1.999, "formation_energy_ev_per_atom": -1.761, "bulk_modulus_gpa": 83.086, "shear_modulus_gpa": 34.163, "failures": [], "structure_from_the_learned_potential": {"cubic_cell_side_angstrom": 11.079, "positions_angstrom": {"O": [[7.242, 2.156, 4.605], [10.289, 5.808, 6.754], [2.773, 3.157, 4.951], [10.342, 7.421, 9.592], [10.291, 8.383, 3.157], [9.85, 9.494, 0.422], [5.519, 8.167, 3.94], [4.138, 1.295, 8.714], [0.713, 7.508, 1.04], [8.36, 9.985, 9.165], [1.582, 1.099, 10.966], [1.744, 9.693, 1.035], [6.538, 0.528, 7.056], [6.358, 5.985, 6.631], [2.97, 10.099, 8.105], [8.498, 4.584, 4.545], [0.128, 10.889, 2.372], [4.464, 11.047, 5.625], [5.056, 2.255, 0.157], [2.185, 6.301, 9.69], [10.912, 3.073, 6.252], [2.537, 8.887, 5.335], [8.387, 7.358, 7.749], [4.035, 11.061, 1.113], [4.253, 6.688, 8.375], [1.875, 4.776, 7.439], [10.914, 4.45, 9.647], [9.295, 0.91, 6.299], [5.743, 9.972, 9.407], [2.267, 2.47, 2.13], [7.733, 9.96, 4.523], [7.017, 0.602, 1.028], [2.716, 0.017, 3.565], [4.188, 7.132, 0.315], [9.496, 1.674, 8.896], [8.463, 7.225, 4.929], [3.71, 5.091, 1.959], [1.453, 4.725, 0.576], [5.861, 8.916, 6.903], [1.224, 2.164, 8.644], [0.357, 10.517, 8.475], [1.458, 7.732, 7.595], [7.817, 3.388, 1.836], [3.125, 3.515, 10.039], [6.602, 2.471, 9.216], [5.32, 4.691, 10.24], [10.046, 2.624, 3.568], [8.327, 3.81, 7.129], [10.489, 2.734, 0.721], [3.182, 7.947, 2.979], [10.69, 9.025, 6.243], [1.282, 0.528, 6.213], [5.061, 4.729, 4.136], [4.787, 3.857, 7.701], [7.056, 8.876, 1.1], [0.778, 5.824, 4.35], [5.154, 2.317, 2.85], [3.33, 6.298, 5.926], [6.787, 7.141, 9.825], [8.236, 4.742, 10.24], [6.467, 5.858, 1.931], [5.565, 10.828, 3.248], [9.981, 5.218, 2.124]], "Sn": [[2.026, 0.536, 1.755], [1.111, 3.015, 10.508], [3.958, 9.574, 4.049], [0.434, 6.154, 10.649], [4.846, 10.631, 7.684], [10.935, 1.296, 7.473], [6.503, 0.396, 5.023], [6.986, 8.631, 8.505], [8.346, 5.696, 6.315], [3.447, 5.282, 11.045], [1.429, 9.687, 6.8], [3.575, 3.556, 3.166], [8.976, 2.739, 5.444]], "W": [[2.667, 6.383, 7.642], [5.374, 1.114, 1.485], [9.607, 3.484, 2.064], [11.026, 9.205, 1.698], [4.882, 2.889, 9.221]], "Zn": [[7.221, 10.231, 10.856], [5.914, 5.771, 8.635], [10.224, 9.535, 9.572], [4.798, 6.509, 2.931], [8.137, 0.625, 8.052], [4.826, 4.857, 6.005], [9.367, 9.08, 4.928], [1.187, 4.262, 5.359], [2.83, 8.161, 1.051], [8.516, 3.3, 9.065], [6.869, 4.677, 0.467], [6.091, 7.358, 0.612], [6.861, 4.431, 3.409], [10.416, 7.567, 7.46], [6.547, 7.76, 5.483], [11.005, 4.36, 7.765], [2.157, 0.417, 9.246], [8.655, 6.438, 9.609], [10.052, 6.341, 3.83], [2.06, 7.179, 4.432], [2.652, 1.229, 5.099], [6.929, 9.3, 2.882]]}}, "structure_relaxed_by_dft": {"cubic_cell_side_angstrom": 11.05, "positions_angstrom": {"O": [[7.206, 2.179, 4.603], [10.274, 5.79, 6.71], [2.768, 3.151, 4.938], [10.32, 7.402, 9.564], [10.255, 8.372, 3.167], [9.779, 9.481, 0.427], [5.505, 8.164, 3.93], [4.117, 1.28, 8.71], [0.702, 7.511, 1.038], [8.353, 9.954, 9.122], [1.588, 1.096, 10.929], [1.725, 9.671, 1.048], [6.504, 0.546, 7.032], [6.346, 5.959, 6.61], [2.968, 10.057, 8.08], [8.487, 4.566, 4.519], [0.116, 10.878, 2.356], [4.44, 11.024, 5.606], [5.034, 2.26, 0.161], [2.151, 6.288, 9.662], [10.884, 3.058, 6.232], [2.522, 8.869, 5.312], [8.365, 7.338, 7.716], [4.02, 11.025, 1.087], [4.262, 6.643, 8.372], [1.872, 4.757, 7.405], [10.876, 4.439, 9.627], [9.265, 0.898, 6.279], [5.738, 9.959, 9.392], [2.251, 2.477, 2.111], [7.71, 9.964, 4.517], [7.013, 0.61, 1.025], [2.718, 0.027, 3.55], [4.176, 7.129, 0.292], [9.478, 1.655, 8.887], [8.427, 7.209, 4.898], [3.718, 5.077, 1.929], [1.452, 4.713, 0.597], [5.834, 8.897, 6.891], [1.223, 2.175, 8.612], [0.364, 10.489, 8.457], [1.45, 7.714, 7.568], [7.797, 3.354, 1.833], [3.113, 3.514, 10.008], [6.603, 2.462, 9.191], [5.309, 4.67, 10.214], [10.037, 2.6, 3.563], [8.308, 3.8, 7.116], [10.459, 2.692, 0.71], [3.173, 7.918, 2.962], [10.657, 9.011, 6.226], [1.279, 0.527, 6.192], [5.03, 4.73, 4.131], [4.771, 3.817, 7.669], [7.053, 8.839, 1.104], [0.771, 5.797, 4.298], [5.136, 2.325, 2.847], [3.326, 6.311, 5.915], [6.772, 7.117, 9.801], [8.214, 4.733, 10.231], [6.46, 5.837, 1.953], [5.546, 10.811, 3.218], [9.964, 5.207, 2.083]], "Sn": [[2.019, 0.539, 1.747], [1.111, 3.006, 10.483], [3.939, 9.546, 4.029], [0.407, 6.127, 10.651], [4.834, 10.604, 7.672], [10.906, 1.287, 7.456], [6.465, 0.413, 5.001], [6.965, 8.607, 8.489], [8.331, 5.678, 6.282], [3.441, 5.283, 10.998], [1.425, 9.662, 6.782], [3.556, 3.558, 3.15], [8.961, 2.73, 5.428]], "W": [[2.664, 6.364, 7.64], [5.361, 1.101, 1.49], [9.591, 3.464, 2.057], [10.976, 9.188, 1.697], [4.874, 2.873, 9.21]], "Zn": [[7.267, 10.2, 10.842], [5.935, 5.722, 8.604], [10.211, 9.503, 9.557], [4.794, 6.498, 2.934], [8.1, 0.631, 8.035], [4.789, 4.845, 6.0], [9.329, 9.071, 4.925], [1.173, 4.251, 5.334], [2.824, 8.149, 1.042], [8.509, 3.286, 9.069], [6.84, 4.642, 0.488], [6.079, 7.325, 0.617], [6.824, 4.353, 3.417], [10.395, 7.544, 7.439], [6.513, 7.731, 5.476], [10.982, 4.347, 7.744], [2.171, 0.423, 9.215], [8.634, 6.42, 9.574], [10.015, 6.34, 3.796], [2.048, 7.155, 4.42], [2.663, 1.226, 5.096], [6.926, 9.27, 2.88]]}}, "run_times": ["melt and quench on the learned potential PET-MAD-S 1.6 (with VASP's single points, to correct its pressure), 6 runs (97 to 103 atoms): 2,367 to 7,709 s each on 16 vCPUs (AMD EPYC, Intel Xeon).", "r²SCAN+rVV10 relaxation in VASP, 6 runs (97 to 103 atoms): 1,398 to 5,448 s each on 16 vCPUs (AMD EPYC, Intel Xeon).", "r²SCAN response to a field in VASP, 4 runs (97 to 103 atoms): 1,788 to 2,497 s each on 16 vCPUs (AMD EPYC, Intel Xeon).", "r²SCAN+rVV10 force constants in VASP, 4 runs (97 to 103 atoms): 1,683 to 2,425 s each on 16 vCPUs (AMD EPYC, Intel Xeon).", "r²SCAN+rVV10 elastic constants in VASP, 6 runs (97 to 103 atoms): 3,134 to 10,236 s each on 16 vCPUs (AMD EPYC, Intel Xeon).", "HSE06 levels in VASP, 4 runs (97 to 103 atoms): 284 to 539 s each on 16 vCPUs (AMD EPYC, Intel Xeon).", "r²SCAN optical spectrum in VASP, 4 runs (97 to 103 atoms): 1,838 to 2,139 s each on 16 vCPUs (AMD EPYC, Intel Xeon)."]}